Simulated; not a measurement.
{"formula": "Mg17PdAl11", "space_group": "Cm", "property": "electric field gradients and quadrupole couplings", "method": {"name": "r²SCAN", "program": "dft", "known_error": "In our tests on 74 crystals, 83 quadrupole couplings of various elements lay typically 10% from the measured ones, and within 25% four times in five, though small ones can be far off."}, "notes": ["The gradients are for atoms at rest. Vzz is the tensor's principal value of largest size. A coupling is the size of eQVzz/h, for the isotope's tabulated quadrupole moment Q (Stone, IAEA, INDC(NDS)-0833, 2021). A site's number counts its element's sites in the structure's order."], "caution": "Some of these results are doubtful; see the notes after them.", "structure": {"cell": {"a": 10.421, "b": 14.771, "c": 8.934, "beta": 125.12}, "sites": [["Mg", "2a", 0, 0, 0], ["Mg", "2a", -0.002, 0, 0.642], ["Mg", "2a", 0.3176, 0, 0.7083], ["Mg", "2a", 0.3499, 0, 0.3428], ["Mg", "2a", 0.6105, 0, 0.2798], ["Mg", "4b", 0.0161, 0.3016, 0.3121], ["Mg", "4b", 0.0446, 0.359, 0.9978], ["Mg", "4b", 0.2005, 0.1998, 0.6814], ["Mg", "4b", 0.3294, 0.3311, 0.0022], ["Mg", "4b", 0.3409, 0.3439, 0.3877], ["Mg", "4b", 0.4428, 0.1578, 0.5979], ["Pd", "2a", 0.8213, 0, 0.182], ["Al", "2a", 0.6405, 0, 0.8331], ["Al", "4b", 0.0871, 0.0906, 0.3601], ["Al", "4b", 0.1847, 0.1822, 0.1846], ["Al", "4b", 0.225, 0.4085, 0.6317], ["Al", "4b", 0.2753, 0.0898, 0.9941], ["Al", "4b", 0.4973, 0.3182, 0.8104]], "relaxed_in": "r²SCAN", "starting_structure": "a calculated one from the Materials Project"}, "values": {"sites": {"Mg1": {"Vzz_1e21_V_per_m2": -0.27, "asymmetry": 0.31, "isotope": "25Mg", "quadrupole_coupling_size_MHz": 1.31, "highest_NQR_line_MHz": 0.384}, "Mg2": {"Vzz_1e21_V_per_m2": 0.26, "asymmetry": 0.87, "isotope": "25Mg", "quadrupole_coupling_size_MHz": 1.25, "highest_NQR_line_MHz": 0.337}, "Mg3": {"Vzz_1e21_V_per_m2": -0.53, "asymmetry": 0.66, "isotope": "25Mg", "quadrupole_coupling_size_MHz": 2.56, "highest_NQR_line_MHz": 0.717}, "Mg4": {"Vzz_1e21_V_per_m2": 0.23, "asymmetry": 0.37, "isotope": "25Mg", "quadrupole_coupling_size_MHz": 1.11, "highest_NQR_line_MHz": 0.325}, "Mg5": {"Vzz_1e21_V_per_m2": -0.95, "asymmetry": 0.49, "isotope": "25Mg", "quadrupole_coupling_size_MHz": 4.58, "highest_NQR_line_MHz": 1.32}, "Mg6": {"Vzz_1e21_V_per_m2": 0.44, "asymmetry": 0.77, "isotope": "25Mg", "quadrupole_coupling_size_MHz": 2.12, "highest_NQR_line_MHz": 0.582}, "Mg7": {"Vzz_1e21_V_per_m2": 0.36, "asymmetry": 0.42, "isotope": "25Mg", "quadrupole_coupling_size_MHz": 1.73, "highest_NQR_line_MHz": 0.502}, "Mg8": {"Vzz_1e21_V_per_m2": -0.51, "asymmetry": 0.57, "isotope": "25Mg", "quadrupole_coupling_size_MHz": 2.44, "highest_NQR_line_MHz": 0.693}, "Mg9": {"Vzz_1e21_V_per_m2": 0.48, "asymmetry": 0.83, "isotope": "25Mg", "quadrupole_coupling_size_MHz": 2.3, "highest_NQR_line_MHz": 0.627}, "Mg10": {"Vzz_1e21_V_per_m2": -0.69, "asymmetry": 0.74, "isotope": "25Mg", "quadrupole_coupling_size_MHz": 3.33, "highest_NQR_line_MHz": 0.918}, "Mg11": {"Vzz_1e21_V_per_m2": 0.43, "asymmetry": 0.56, "isotope": "25Mg", "quadrupole_coupling_size_MHz": 2.07, "highest_NQR_line_MHz": 0.587}, "Pd": {"Vzz_1e21_V_per_m2": null}, "Al1": {"Vzz_1e21_V_per_m2": -1.23, "asymmetry": 0.54, "Vzz_axis": "towards a neighbouring Pd", "isotope": "27Al", "quadrupole_coupling_size_MHz": 4.37, "highest_NQR_line_MHz": 1.25}, "Al2": {"Vzz_1e21_V_per_m2": -0.8, "asymmetry": 0.27, "Vzz_axis": "towards a neighbouring Pd", "isotope": "27Al", "quadrupole_coupling_size_MHz": 2.83, "highest_NQR_line_MHz": 0.838}, "Al3": {"Vzz_1e21_V_per_m2": -0.63, "asymmetry": 0.56, "Vzz_axis": "at 32° to its shortest bond (to Al)", "isotope": "27Al", "quadrupole_coupling_size_MHz": 2.25, "highest_NQR_line_MHz": 0.64}, "Al4": {"Vzz_1e21_V_per_m2": -0.25, "asymmetry": 0.27, "Vzz_axis": "towards a neighbouring Mg", "isotope": "27Al", "quadrupole_coupling_size_MHz": 0.898, "highest_NQR_line_MHz": 0.266}, "Al5": {"Vzz_1e21_V_per_m2": 0.37, "asymmetry": 0.52, "Vzz_axis": "at 83° to its shortest bond (to Al)", "isotope": "27Al", "quadrupole_coupling_size_MHz": 1.3, "highest_NQR_line_MHz": 0.373}, "Al6": {"Vzz_1e21_V_per_m2": 0.28, "asymmetry": 0.62, "Vzz_axis": "at 84° to its shortest bond (to Al)", "isotope": "27Al", "quadrupole_coupling_size_MHz": 0.993, "highest_NQR_line_MHz": 0.28}}}, "ground_state": {"method": "r²SCAN", "program": "dft", "energy_above_hull_meV_per_atom": 13, "magnetic_order": "none"}, "notes_on_the_results": {"notes": ["In 10²¹ V/m², Vzz comes out as +0.91 (asymmetry 0.65) at Pd. That isn't given as a value, since it changes much with the k-points.", "At Al3, a coarser mesh of k-points changes the gradient by 5%.", "At Al4, a coarser mesh of k-points changes the gradient by 8%.", "At Al5, a coarser mesh of k-points changes the gradient by 8%.", "At Al6, a coarser mesh of k-points changes the gradient by 8%.", "By Löwdin's projections, Al1's p orbital along the axis of Vzz holds 1.10 electrons, and the two across it 1.04 each on average; Al2's p orbital along the axis of Vzz holds 1.05 electrons, and the two across it 1.07 each on average; Al3's p orbital along the axis of Vzz holds 1.11 electrons, and the two across it 1.00 each on average. These counts move charge from anions to cations, so they compare only between sites with like neighbours, and to about 0.03 electron. In our tests an imbalance of under 0.2 electron followed the gradient poorly.", "At Mg1, Mg2, Mg3, Mg4, Mg5, Mg6, Mg7, Mg8, Mg9, Mg10 and Mg11, a coarser mesh of k-points may change the gradient by up to a quarter, or by 0.04 × 10²¹ V/m² where it is small.", "Where the asymmetry is near 1, Vzz's sign and axis say little."]}, "run_times": {"this_property": ["r²SCAN single point with electric field gradients, 2 runs (29 atoms): 25 s (96 k-points) and 38 s (192 k-points) on 16 vCPUs (AMD EPYC).", "r²SCAN single point (29 atoms, 180 k-points): 48 s on 16 vCPUs (AMD EPYC).", "Together these used 30 vCPU-minutes."]}}